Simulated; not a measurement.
{"formula": "AgCl", "space_group": "Fm-3m", "property": "the electronic and static permittivities, Born charges and optical vibrations at Γ", "method": {"name": "the dielectric response, starting from the crystal as relaxed in PBE", "program": "our DFT code", "run_in": "PBE", "as_run": ["Our DFT code calculated the response to a field and the vibrations at Γ by perturbation theory in PBE, for the relaxed crystal."], "by_quantity": ["birefringence: PBE, of the electrons alone, at long wavelengths; in size", "refractive index: PBE, of the electrons alone, at long wavelengths"], "in_general": "Perturbation theory gives the electronic permittivity and, except in most magnets, the Born charges. Where it can't take the ground state's functional, another stands in. Harmonic vibrations give the ions' part. Against measurements, r²SCAN's electronic permittivity was typically 5% off (HSE06's 2%), at worst 31% high or 66% low, and the top frequency 3%. Across 120 crystals, r²SCAN's static permittivity was typically 4% off below 20, and 21% above. Our DFT code gives the electrons' response and force constants. A repeat uses VASP. Our own scripts take slopes where runs give only forces or Berry phases, impose symmetry and sum rules, find the modes, and apply Gonze and Lee's formulas."}, "notes": ["Our DFT code calculated the response to a field and the vibrations at Γ by perturbation theory in PBE, for the relaxed crystal."], "values": {"electronic_permittivity": 4.98, "static_permittivity": 15.5, "refractive_index": 2.232, "birefringence": 0, "lowest_optical_vibration_at_Γ_in_cm⁻¹": 92, "highest_vibration_at_Γ_without_the_longitudinal_shift_in_cm⁻¹": 92, "highest_vibration_at_Γ_with_the_longitudinal_shift_in_cm⁻¹": 162}, "structure": {"cell": {"a": 5.612}, "sites": [["Ag", "4a", 0, 0, 0], ["Cl", "4b", 0.5, 0.5, 0.5]], "relaxed_in": "PBE", "starting_structure": "a measured one from the Crystallography Open Database"}, "notes_on_the_results": {"notes": ["Electronic permittivity ε∞, with the ions held: 4.98. Well below the gap and above the vibrations, the mean gives a refractive index of 2.232.", "Born charges in e, as means over directions: Ag +1.46, Cl −1.46.", "Static permittivity, with the ions free and the cell held: 15.5. The ions' part comes from the vibration at 92 cm⁻¹, whose kinetic energy is 75% Cl and 25% Ag.", "Optical vibrations at Γ, without the longitudinal shift, in cm⁻¹: 92* (×3). Those marked * are infrared-active. With the field that a long polar wave brings, the highest frequency in any direction is 162 cm⁻¹."]}, "run_times": {"this_calculation": ["Our DFT code, PBE DFPT Γ-point phonons, permittivity and Born charges with their ground state (2 atoms, 7×7×7 k-mesh, 8×8×8 k-mesh for the field's response in a reduced basis): 9 s on 4 vCPUs (Intel Xeon)."]}}